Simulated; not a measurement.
{"formula": "Nb2Zn", "space_group": "P4_2/mnm", "property": "relaxed structure and formation energy", "method": {"name": "r²SCAN", "program": "dft", "known_error": "On alloys and other crystals with few anions or none in our tests, it missed measured formation enthalpies by 0.05 eV per atom and volumes by 1.5% on average. Its competing phases and elements may have used any of our builds. Put on one zero, their energies agreed within 0.13 meV per atom in nine of ten, but about one magnetic run in fifty ended in another state."}, "notes": ["A learned potential took the relaxation's first steps, and DFT finished it. No distortion of lower symmetry was looked for, except any that an order of spins or orbitals brings, so the crystal may be unstable against one.", "The hull is built from a list of measured and predicted phases of these elements, in the same method. Most of those were relaxed by a learned potential and then loosely by DFT, which in a few left the potential's cell as it was.", "In our tests the cohesive energies of 22 transition metals missed by 0.4 eV per atom on average, and a compound carries its elements' errors in proportion.", "The states at the Fermi level are averaged over about 0.1 eV.", "A label such as Nb1 counts that element's sites, in the structure's order.", "The formation energy is relative to bcc Nb and hcp Zn.", "Our list of phases has no other structure of this formula, so none was compared."], "structure": {"cell": {"a": 9.796, "c": 5.163}, "sites": [["Nb", "4f", 0.3979, 0.3979, 0], ["Nb", "8i", 0.1299, 0.4633, 0], ["Nb", "8j", 0.183, 0.183, 0.2504], ["Zn", "2a", 0, 0, 0], ["Zn", "8i", 0.0672, 0.7452, 0]], "relaxed_in": "r²SCAN", "before_relaxation": {"source": "a calculated one from the Alexandria database", "space_group": "P4_2/mnm", "cell": {"a": 9.845, "c": 5.227}, "sites": [["Nb", "4f", 0.3987, 0.3987, 0], ["Nb", "8i", 0.1308, 0.4636, 0], ["Nb", "8j", 0.1838, 0.1838, 0.2503], ["Zn", "2a", 0, 0, 0], ["Zn", "8i", 0.0664, 0.7444, 0]]}}, "values": {"formation_energy_eV_per_atom": -0.112, "energy_above_hull_meV_per_atom": 14, "cohesive_energy_eV_per_atom": 4.89, "band_gap_eV": 0.0, "states_at_fermi_level_per_eV_per_atom": 0.81, "unenhanced_sommerfeld_coefficient_mJ_per_K2_per_mol_of_atoms": 1.91, "density_g_per_cm3": 8.42, "volume_Å3_per_atom": 16.52, "magnetic_order": "none", "dimensions_of_bonding": 3, "is_polar": false, "nearest_neighbours_Å": {"Nb–Nb": 2.58, "Zn–Zn": 2.58}, "neighbours": {"Nb1": "9 Nb (3 at 2.70 to 2.83 and 6 at 3.18 to 3.25 Å) and 6 Zn (2 at 2.94 and 4 at 3.00 Å)", "Nb2": "10 Nb (2 at 2.64 to 2.70 and 8 at 3.08 to 3.19 Å) and 4 Zn (1 at 2.81 and 3 at 2.83 Å)", "Nb3": "9 Nb (2 at 2.58 to 2.59 and 7 at 3.08 to 3.25 Å) and 5 Zn (2 at 2.83, 1 at 2.85 and 2 at 2.86 Å)", "Zn1": "4 Zn at 2.58 Å and 8 Nb (4 at 2.85 and 4 at 2.94 Å) [icosahedron]", "Zn2": "2 Zn at 2.58 and 2.60 Å and 10 Nb at 2.81 to 3.00 Å [icosahedron]"}, "lowest_mixture_of_other_formulas": [{"formula": "Nb6Zn7", "space_group": "R-3m", "share_of_atoms": 0.619, "formation_energy_eV_per_atom": -0.204, "structure_is_from": "the Materials Project"}, {"formula": "Nb", "share_of_atoms": 0.381}], "energy_above_that_mixture_meV_per_atom": 14}, "notes_on_the_results": {"notes": ["No lower state came from starting with parallel or opposed spins."]}, "run_times": {"relaxation_and_ground_state": ["The learned potential PET-MAD, first guess at the structure, which DFT may not use (30 atoms): 12 s on 4 vCPUs (AMD EPYC).", "r²SCAN single point, 2 runs (30 atoms): 25 s (72 k-points, light settings) and 33 s (24 k-points, spin-polarised) on 4 vCPUs (Intel Xeon).", "r²SCAN single point, 19 runs: from 16 s to 95 s (both of those: 30 atoms, 72 k-points, spin-polarised, light settings) on 16 vCPUs (Intel Xeon), summing to 11 min.", "r²SCAN relaxation (30 atoms, 80 k-points, 6 steps): 23 s on 16 vCPUs (Intel Xeon).", "r²SCAN single point with band energies (30 atoms, 90 k-points, bands at 72 k-points): 28 s on 16 vCPUs (Intel Xeon).", "Together these used 3.3 vCPU-hours."]}}